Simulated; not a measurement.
{"formula": "Mg4CuGa", "space_group": "I422", "property": "surface energy and work function", "of": {"face": "(1 0 0)", "termination": "2 Mg, with CuGa at 1.07 Å beneath it as cut"}, "method": {"name": "r²SCAN on a slab", "program": "dft", "known_error": "In our r²SCAN tests, work functions were 0.2 eV too low on average and up to 0.7 (37 faces of 16 crystals), and five elements' mean surface energies within 21% of measurement; compounds' are untested."}, "notes": ["The surface stress is rough: in our test on one face of a metal, it went from 0.8 to 1.9 N/m with the mesh and the thickness.", "The cut breaks 35.2 Mg–Mg (3.06 to 3.53 Å), 11.7 Mg–Cu (2.80 Å) and 11.7 Mg–Ga (2.80 Å) bonds per nm², for the two new faces together.", "The slab is bare and stoichiometric. A learned potential (PET-OMat) chose its cut and starting positions, from which r²SCAN relaxed it. A reconstruction may have been missed, and no other thickness was tried."], "values": {"surface_energy_J_per_m2": 0.94, "work_function_eV": 3.5, "tensile_surface_stress_averaged_over_directions_N_per_m": 0.7, "outer_atoms_move_out_from_slab_middle_A": {"Mg": -0.17}}, "structure": {"cell": {"a": 6.646, "c": 5.123}, "sites": [["Mg", "8j", 0.1613, 0.6613, 0.25], ["Cu", "2a", 0, 0, 0], ["Ga", "2b", 0, 0, 0.5]], "relaxed_in": "r²SCAN", "starting_structure": "a calculated one from the Alexandria database", "slab": {"atoms": 30, "thickness_A": 16.6, "surface_cell": {"a": 5.12, "b": 6.65, "gamma": 90.0}}}, "ground_state": {"method": "r²SCAN", "program": "dft", "energy_above_hull_meV_per_atom": 24, "magnetic_order": "none"}, "notes_on_the_results": {"notes": ["Another cut of this face gives 1.02 J/m²."]}, "run_times": {"this_property": ["The learned potential PET-OMat, first guess at the structure, which DFT may not use (6 atoms): 8 s on 4 vCPUs (Intel Xeon).", "The learned potential PET-OMat, screening and relaxations of candidate slabs, 3 runs (at most 112 atoms): from 30 s (1 face) to 2.9 min (13 faces) on 16 vCPUs (AMD EPYC), summing to 4.0 min.", "r²SCAN relaxation in a fixed cell, 6 runs (cell with vacuum): from 13 s (18 atoms, 56 k-points, 4 steps) to 2.3 min (60 atoms, 24 k-points, 4 steps) on 16 vCPUs, summing to 8.2 min.", "r²SCAN single point, 9 runs: from 34 s (12 atoms, 924 k-points) to 2.4 min (60 atoms, 55 k-points, cell with vacuum) on 16 vCPUs, summing to 11 min.", "r²SCAN single point, 3 runs (6 atoms): from 83 s (1,694 k-points) to 2.1 min (1,980 k-points) on 4 vCPUs (Intel Xeon), summing to 5.0 min.", "Together these used 6.6 vCPU-hours.", "These runs were for 6 cuts of its faces together."]}}